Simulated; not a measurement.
{"formula": "Ag5Sb4", "space_group": "I4/mmm", "property": "relaxed structure and formation energy", "method": {"name": "r²SCAN", "program": "dft", "known_error": "On compounds other than oxides and halides in our tests, it missed measured formation enthalpies by 0.06 eV per atom and volumes by 1.6% on average. Its competing phases and elements may have used any of our builds. Put on one zero, their energies agreed within 0.13 meV per atom in nine of ten, but about one magnetic run in fifty ended in another state."}, "notes": ["A learned potential took the relaxation's first steps, and DFT finished it. No distortion of lower symmetry was looked for, except any that an order of spins or orbitals brings, so the crystal may be unstable against one.", "The values with spin–orbit coupling rest on a further run, with no atom moved. All the others leave it out.", "The hull is built from a list of measured and predicted phases of these elements, in the same method. Most of those were relaxed by a learned potential and then loosely by DFT, which in a few left the potential's cell as it was.", "In our tests the cohesive energies of 22 transition metals missed by 0.4 eV per atom on average, and a compound carries its elements' errors in proportion.", "The states at the Fermi level are averaged over about 0.1 eV.", "A label such as Ag1 counts that element's sites, in the structure's order.", "The formation energy is relative to fcc Ag and rhombohedral Sb.", "Our list of phases has no other structure of this formula, so none was compared."], "structure": {"cell": {"a": 9.494, "c": 4.381}, "sites": [["Ag", "2a", 0, 0, 0], ["Ag", "8h", 0.3407, 0.3407, 0], ["Sb", "8i", 0.2995, 0, 0]], "relaxed_in": "r²SCAN", "before_relaxation": {"source": "a calculated one from the Alexandria database", "space_group": "I4/mmm", "cell": {"a": 9.563, "c": 4.368}, "sites": [["Ag", "2a", 0, 0, 0], ["Ag", "8h", 0.3391, 0.3391, 0], ["Sb", "8i", 0.3038, 0, 0]]}}, "values": {"formation_energy_eV_per_atom": 0.145, "energy_above_hull_meV_per_atom": 145, "cohesive_energy_eV_per_atom": 2.58, "band_gap_eV": 0.0, "states_at_fermi_level_per_eV_per_atom": 0.29, "unenhanced_sommerfeld_coefficient_mJ_per_K2_per_mol_of_atoms": 0.69, "density_g_per_cm3": 8.63, "volume_Å3_per_atom": 21.94, "magnetic_order": "none", "formation_energy_with_spin_orbit_eV_per_atom": 0.147, "band_gap_with_spin_orbit_eV": 0.0, "states_at_fermi_level_with_spin_orbit_per_eV_per_atom": 0.31, "dimensions_of_bonding": 3, "is_polar": false, "nearest_neighbours_Å": {"Ag–Sb": 2.84}, "neighbours": {"Ag1": "4 Sb at 2.84 Å and 8 Ag at 3.06 Å [cuboctahedron]", "Ag2": "6 Sb (4 at 2.98 and 2 at 3.26 Å) and 6 Ag (2 at 3.02, 2 at 3.06 and 2 at 3.28 Å) [cuboctahedron]", "Sb": "7 Ag (1 at 2.84, 4 at 2.98 and 2 at 3.26 Å)"}, "shortest_distances_of_other_pairs_Å": {"Sb–Sb": 3.47}, "lowest_mixture_of_other_formulas": [{"formula": "Ag", "share_of_atoms": 0.556}, {"formula": "Sb", "share_of_atoms": 0.444}], "energy_above_that_mixture_meV_per_atom": 145}, "notes_on_the_results": {"notes": ["No lower state came from starting with parallel spins."]}, "run_times": {"relaxation_and_ground_state": ["The learned potential PET-MAD, first guess at the structure, which DFT may not use (9 atoms): 14 s on 4 vCPUs (AMD EPYC).", "r²SCAN single point, 5 runs (9 atoms): from 9 s (160 k-points, light settings) to 21 s (648 k-points) on 4 vCPUs (Intel Xeon), summing to 67 s.", "r²SCAN relaxation (9 atoms, 192 k-points, 5 steps): 22 s on 4 vCPUs (Intel Xeon).", "r²SCAN relaxation (9 atoms, 648 k-points, 4 steps): 18 s on 16 vCPUs (Intel Xeon).", "r²SCAN single point with band energies (9 atoms, 320 k-points, bands at 129 k-points): 11 s on 16 vCPUs (Intel Xeon).", "r²SCAN single point with density of states (9 atoms, 81 k-points, 648-point k-mesh for the density of states): 18 s on 4 vCPUs (Intel Xeon).", "r²SCAN+SOC single point with density of states (9 atoms, 81 k-points, 648-point k-mesh for the density of states): 19 s on 16 vCPUs (Intel Xeon).", "Together these used 21 vCPU-minutes."]}}